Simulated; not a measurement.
{"formula": "SrBi2O6", "space_group": "P6_3/mcm", "property": "Seebeck coefficient against doping and temperature", "of": {"carriers": "holes"}, "method": {"name": "Boltzmann equation at a constant relaxation time, on HSE06's bands with spin–orbit coupling", "program": "The DFT code and BoltzTraP2 26.3.1", "known_error": "In our only tests with gaps over 1 eV in r²SCAN, on three oxides and TiCoSb, whose gaps reach 2.2 eV, it fell short of all 14 measured coefficients, typically by a third. Our tests had bands that were fitted to HSE06's levels at fewer k-points. Our checks add no k-points between the lines that a note describes, so a value can occasionally be off by several times what they show, above all where many bands cross near an edge, as in a supercell."}, "notes": ["Each mass is that of one parabolic band with as many holes and the same conductivity or Seebeck coefficient.", "The values without an axis are for grains of all orientations side by side.", "While one sign of carrier conducts, the coefficient depends on how the relaxation time changes with energy, and not on its length. The second set of values has scattering in proportion to the density of states, which in doped crystals missed measurements by more, nearly always falling short, and sometimes had the wrong sign.", "Doping only moves the Fermi level in the static crystal's bands, which is crude at 10²¹ per cm³. Phonon drag and polarons are left out, and whether the crystal can be so doped or so heated isn't calculated.", "The remaining notes are on the crystal's structure and ground state.", "The gap in r²SCAN is typically 20 to 30% too narrow, by our tests."], "caution": "Some of these results are doubtful; see the notes after them.", "values": {"net_doping_per_cm3": [1e+18, 1e+19, 1e+20, 1e+21], "seebeck_coefficient_microvolt_per_K": {"300 K": [640, 442, 248, 88], "600 K": [737, 539, 343, 162], "900 K": [799, 600, 403, 212]}, "seebeck_coefficient_with_scattering_by_density_of_states_microvolt_per_K": {"300 K": [587, 389, 197, 36], "600 K": [672, 473, 276, 89], "900 K": [729, 531, 333, 140]}, "seebeck_coefficient_by_axis_microvolt_per_K": {"a": {"300 K": [635, 437, 243, 71], "600 K": [721, 523, 326, 143], "900 K": [787, 589, 392, 203]}, "c": {"300 K": [643, 445, 252, 98], "600 K": [746, 548, 352, 171], "900 K": [804, 606, 408, 217]}}, "conductivity_over_relaxation_time_1e18_per_ohm_m_s": {"300 K": [0.015, 0.15, 1.5, 13], "600 K": [0.011, 0.11, 1.1, 9.4], "900 K": [0.0075, 0.074, 0.73, 6.5]}, "conductivity_over_relaxation_time_by_axis_1e18_per_ohm_m_s": {"a": {"300 K": [0.009, 0.089, 0.88, 7.0], "600 K": [0.006, 0.06, 0.59, 4.7], "900 K": [0.0037, 0.037, 0.37, 3.1]}, "c": {"300 K": [0.028, 0.28, 2.8, 25], "600 K": [0.022, 0.22, 2.1, 19], "900 K": [0.015, 0.15, 1.5, 13]}}, "fermi_level_below_the_valence_band_top_eV": {"300 K": [-0.13, -0.07, 0.0, 0.1], "600 K": [-0.32, -0.2, -0.08, 0.06], "900 K": [-0.55, -0.38, -0.2, -0.01]}, "conductivity_mass_in_electron_masses": {"300 K": [1.8, 1.8, 1.9, 2.2], "600 K": [2.5, 2.5, 2.5, 3.0], "900 K": [3.8, 3.8, 3.8, 4.3]}, "seebeck_mass_in_electron_masses": {"300 K": [3.1, 3.1, 3.1, 3.1], "600 K": [3.3, 3.3, 3.3, 3.4], "900 K": [3.5, 3.5, 3.5, 3.6]}, "highest_power_factor_over_relaxation_time_1e10_W_per_m_K2_s": {"300 K": 12, "600 K": 24, "900 K": 29}, "doping_at_that_power_factor_per_cm3": {"300 K": 4e+20, "600 K": 9e+20, "900 K": 1e+21}, "seebeck_coefficient_at_that_power_factor_microvolt_per_K": {"300 K": 147, "600 K": 167, "900 K": 212}, "gap_of_these_bands_eV": 2.63}, "structure": {"cell": {"a": 5.547, "c": 10.947}, "sites": [["Sr", "2a", 0, 0, 0.25], ["Bi", "4d", "1/3", "2/3", 0], ["O", "12k", 0.3694, 0, 0.1068]], "relaxed_in": "r²SCAN", "starting_structure": "a guess, made by putting other elements into another crystal's structure, and relaxing or resizing it with learned potentials"}, "ground_state": {"method": "r²SCAN", "program": "dft", "energy_above_hull_meV_per_atom": 31, "magnetic_order": "none"}, "notes_on_the_results": {"notes": ["HSE06's levels were calculated at every k-point. A rough fit to them, from r²SCAN's bands, served only to choose the first of those k-points.", "The bands have a gap of 2.63 eV, against a gap of 1.69 eV in r²SCAN with spin–orbit coupling.", "Within 0.3 eV of their top, the valence bands have maxima at K (2 valleys) and at M (3 valleys, 0.19 eV lower). Valleys with a barrier of under 15 meV between them count as one. Where two bands cross, the interpolation can make the crossing look like a valley.", "The sums count the calculated bands' states within 1.2 eV of the band edges, with BoltzTraP2's limit on the Fermi function's argument (fd._FD_XMAX) set to 60. For the second set, our script finds the mean squared velocity at each energy in bins of 0.005 meV, on up to eight randomly shifted k-meshes.", "BoltzTraP2 interpolated the bands from 126 k-points that symmetry leaves distinct, and misses further points near the edges by about 2 meV. The crystal's lattice planes lie up to 10.9 Å apart, so each k-point near a band edge was put on a line of 16 across the zone, at right angles to those planes. As a check, the sums were repeated with lines of half as many, and with a Fourier series that is smoother from one line to the next, each time with other random shifts. That changes the given tables of Seebeck coefficients and conductivities by 5% or less, with a coefficient's size taken as at least 86 μV/K and at most 500.", "The highest power factor is sought among the dopings of 10¹⁷ to 10²¹ per cm³ that give the coefficient the carriers' own sign, and leave the Fermi level within 0.5 eV of the gap. At 900 K it is still rising at one of those limits.", "The remaining notes are on the crystal's structure and ground state.", "Another structure of this formula, a measured one (COD 1544910) in space group P-31m, lies 10 meV per atom below the crystal."]}, "run_times": {"this_property": ["r²SCAN+SOC single point with band energies, 3 runs (18 atoms, 48 k-points): from 15 s (bands at 6 k-points) to 78 s (bands at 80 k-points) on 16 vCPUs (Intel Xeon), summing to 2.0 min.", "Gaussian-process model of a hybrid's correction to the bands, 4 runs: 1 to 2 s each on 4 vCPUs (AMD EPYC), summing to 7 s.", "HSE06+SOC single point with band energies, 4 runs (18 atoms, 18 k-points, light settings): from 1.8 min (bands at 12 k-points) to 2.0 min (bands at 9 k-points) on 32 vCPUs (Intel Xeon), summing to 7.5 min.", "HSE06+SOC single point with band energies, 3 runs (18 atoms, 18 k-points, light settings): from 4.0 min (bands at 47 k-points) to 14 min (bands at 71 k-points) on 32 vCPUs (Intel Xeon), summing to 26 min.", "BoltzTraP2, band interpolation and Boltzmann transport, 3 runs (18 atoms, 20 bands): from 18 s to 41 s (both of those: 126 irreducible k-points) on 4 vCPUs (Intel Xeon), summing to 92 s.", "BoltzTraP2, band interpolation and search for valleys (18 atoms, 20 bands, 55 irreducible k-points): 2 s on 4 vCPUs (Intel Xeon).", "Together these used 19 vCPU-hours."]}}